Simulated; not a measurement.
{"formula": "NdAuAl", "space_group": "Pnma", "property": "electric field gradients and quadrupole couplings", "method": {"name": "r²SCAN", "program": "our DFT code", "known_error": "These runs use's own PAW data, which differ from the ground state's."}, "notes": ["The gradients are for atoms at rest. Vzz is the tensor's principal value of largest size. A coupling is the size of eQVzz/h, for the isotope's tabulated quadrupole moment Q (Stone, IAEA, INDC(NDS)-0833, 2021).", "Spin–orbit coupling is left out, which can move the gradients at and beside Au. In our tests it moved some heavy elements' by next to nothing, and Bi's in Bi₂Se₃ by over half.", "In our tests on five metals of lanthanides with 4f in the core, each relaxed in both codes, our DFT code's and VASP's gradients at atoms other than the lanthanide and Pt differed by up to a quarter, and small ones and their asymmetries by more.", "Any hyperfine field from the 4f moments of Nd is left out.", "The remaining notes are on the crystal's structure and ground state.", "Nd is calculated as trivalent, with its 4f electrons held in the core, so their moment and levels are left out. Its PAW file is pslibrary's, regenerated with an added f projector that was set by agreement with VASP.", "The ground state's values with spin–orbit coupling are our DFT code's without it, plus the changes that VASP finds in r²SCAN, since our DFT code can't add it with our PAW files that hold 4f electrons in the core."], "caution": "Some of these results are doubtful; see the notes after them.", "values": {"sites": {"Nd": {"Vzz_1e21_V_per_m2": null}, "Au": {"Vzz_1e21_V_per_m2": 8.13, "asymmetry": 0.98, "isotope": "197Au", "quadrupole_coupling_size_MHz": 108, "highest_NQR_line_MHz": 61.8}, "Al": {"Vzz_1e21_V_per_m2": 1.31, "asymmetry": 0.37, "isotope": "27Al", "quadrupole_coupling_size_MHz": 4.64, "highest_NQR_line_MHz": 1.36}}}, "structure": {"cell": {"a": 7.501, "b": 4.561, "c": 7.789}, "sites": [["Nd", "4c", 0.0095, 0.25, 0.195], ["Au", "4c", 0.2975, 0.25, 0.9078], ["Al", "4c", 0.1728, 0.25, 0.5807]], "relaxed_in": "r²SCAN", "starting_structure": "a calculated one from the Materials Project"}, "ground_state": {"method": "r²SCAN", "program": "our DFT code", "energy_above_hull_meV_per_atom": 0, "magnetic_order_without_4f_moments": "none"}, "notes_on_the_results": {"notes": ["In 10²¹ V/m², Vzz comes out as +8.28 (asymmetry 0.30) at Nd. That isn't given as a value, since the 4f electrons are frozen as a round shell, which leaves out their own gradient.", "By Löwdin's projections in our DFT code, Au's d orbitals hold 9.52 electrons, and dxy + dx²−y² − (dxz + dyz)/2 − dz² is −0.01, with z along the axis of Vzz. These counts move charge from anions to cations, so they compare only between sites with like neighbours, and to about 0.03 electron. A positive imbalance makes Vzz more positive, but uneven p orbitals, which aren't counted, often outweigh it.", "The gradient at Au is less sure than the known error says. Those of linear gold(I) were 11 to 38% too small, and those of square-planar gold(III) up to 1.9 mm/s off, most of all where the measured one is near zero.", "At Al, a coarser mesh of k-points may change the gradient by up to a quarter, or by 0.04 × 10²¹ V/m² where it is small.", "Where the asymmetry is near 1, Vzz's sign and axis say little.", "The remaining notes are on the crystal's structure and ground state.", "Learned potentials relaxed some other structures of this formula and put them higher, and DFT didn't calculate them, so one may still be lower."]}, "run_times": {"this_property": ["Our DFT code, r²SCAN single point with electric field gradients (12 atoms, 672 k-points): 3.0 min on 4 vCPUs (Intel Xeon).", "Our DFT code, r²SCAN single point with electric field gradients on a coarser k-mesh as a check (12 atoms, 350 k-points): 40 s on 4 vCPUs (Intel Xeon).", "Our DFT code, r²SCAN single point (12 atoms, 350 k-points): 13 s on 16 vCPUs (AMD EPYC).", "Together these used 18 vCPU-minutes."]}}